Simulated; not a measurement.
{"formula": "LaCo2Cu", "space_group": "R3m", "property": "plasma frequency and Fermi velocity", "method": {"name": "r²SCAN", "program": "The DFT code and BoltzTraP2 26.3.1", "known_error": "In our tests on 28 metals, its plasma frequencies missed the measured ones by 13% in the median and were mostly too high, most of all in the magnets Fe and FeSn, at 1.7 and 2.6 times the measured."}, "notes": ["BoltzTraP2 interpolated the bands from 198 irreducible k-points. The sums over the Fermi surface are at 300 K, without spin–orbit coupling. The plasma frequency is Drude's, unscreened. All electrons are taken to have one mean free path λ, which isn't calculated. Correlations that make electrons heavier are left out.", "These are the figures of the magnetic order that is given, and can change much with that order.", "The remaining notes are on the crystal's structure and ground state.", "r²SCAN puts the magnetic metals Cr, Fe and Co too low in energy beside many of their compounds, so one that has been made can seem unstable, most of all where that element is among its competing phases.", "r²SCAN can give a metal moments that are too large, or that the real one lacks, and can choose the wrong order."], "values": {"plasma_frequency_eV": 2.38, "rms_fermi_velocity_1e5_m_per_s": 2.34, "resistivity_times_mean_free_path_1e-16_ohm_m2": 23.4, "lowest_plasma_frequency_eV": 2.14, "highest_plasma_frequency_eV": 2.48, "resistivity_times_mean_free_path_along_best_axis_1e-16_ohm_m2": 21.0, "resistivity_times_mean_free_path_along_worst_axis_1e-16_ohm_m2": 30.3}, "structure": {"cell": {"a": 4.072, "c": 15.093}, "sites": [["La", "3a", 0, 0, 0], ["Co", "3a", 0, 0, 0.193], ["Co", "3a", 0, 0, 0.5116], ["Cu", "3a", 0, 0, 0.8035]], "relaxed_in": "r²SCAN", "starting_structure": "a calculated one from the Alexandria database"}, "ground_state": {"method": "r²SCAN", "program": "dft", "energy_above_hull_meV_per_atom": 70, "magnetic_order": "antiferromagnetic"}, "notes_on_the_results": {"notes": ["The plasma frequency is 2.48 eV in the ab plane and 2.14 along c, with a root mean square of 2.38. On their own k-mesh, these sums have 0.71 states per eV and atom at the Fermi level.", "The resistivity times λ is 21.0 × 10⁻¹⁶ Ω m² in the ab plane and 30.3 along c, with a harmonic mean of 23.4."]}, "run_times": {"this_property": ["r²SCAN single point with band energies, 3 runs (8 atoms, 2,000 k-points, spin-polarised): from 34 s (bands at 320 k-points) to 41 s (bands at 198 k-points) on 16 vCPUs (AMD EPYC), summing to 1.8 min.", "BoltzTraP2, band interpolation and Boltzmann transport, 2 runs (8 atoms, 8 bands): 4 s (72 irreducible k-points) and 4 s (198 irreducible k-points) on 4 vCPUs (Intel Xeon).", "Together these used 30 vCPU-minutes."]}}